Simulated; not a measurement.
{"formula": "Sc2CBi", "space_group": "P6_3/mmc", "property": "plasma frequency and Fermi velocity", "method": {"name": "r²SCAN", "program": "The DFT code and BoltzTraP2 26.3.1", "known_error": "In our tests on 28 metals, its plasma frequencies missed the measured ones by 13% in the median and were mostly too high, most of all in the magnets Fe and FeSn, at 1.7 and 2.6 times the measured."}, "notes": ["BoltzTraP2 interpolated the bands from 5200 irreducible k-points. The sums over the Fermi surface are at 300 K, without spin–orbit coupling. The plasma frequency is Drude's, unscreened. All electrons are taken to have one mean free path λ, which isn't calculated. Correlations that make electrons heavier are left out."], "values": {"plasma_frequency_eV": 4.34, "rms_fermi_velocity_1e5_m_per_s": 7.02, "resistivity_times_mean_free_path_1e-16_ohm_m2": 22.2, "lowest_plasma_frequency_eV": 1.29, "highest_plasma_frequency_eV": 5.23, "resistivity_times_mean_free_path_along_best_axis_1e-16_ohm_m2": 15.6, "resistivity_times_mean_free_path_along_worst_axis_1e-16_ohm_m2": 143}, "structure": {"cell": {"a": 3.453, "c": 14.57}, "sites": [["Sc", "4f", "1/3", "2/3", 0.5808], ["C", "2a", 0, 0, 0], ["Bi", "2c", "1/3", "2/3", 0.25]], "relaxed_in": "r²SCAN", "starting_structure": "a calculated one, made by putting other elements into a structure from the Materials Project or the Crystallography Open Database and relaxing it with the learned potential PET-OMat"}, "ground_state": {"method": "r²SCAN", "program": "dft", "energy_above_hull_meV_per_atom": 0, "magnetic_order": "none"}, "notes_on_the_results": {"notes": ["The plasma frequency is 5.23 eV in the ab plane and 1.29 along c, with a root mean square of 4.34. On their own k-mesh, these sums have 0.27 states per eV and atom at the Fermi level.", "The resistivity times λ is 15.6 × 10⁻¹⁶ Ω m² in the ab plane and 143 along c, with a harmonic mean of 22.2."]}, "run_times": {"this_property": ["r²SCAN single point with band energies, 2 runs (8 atoms, 432 k-points): 17 s (bands at 72 k-points) and 19 s (bands at 120 k-points) on 4 vCPUs (AMD EPYC).", "r²SCAN single point with band energies, 11 runs (8 atoms, 432 k-points): from 10 s (bands at 300 k-points) to 38 s (bands at 1,733 k-points) on 16 vCPUs (AMD EPYC), summing to 3.8 min.", "BoltzTraP2, band interpolation and Boltzmann transport, 5 runs (8 atoms, 6 bands): from 15 s (120 irreducible k-points) to 55 s (1,827 irreducible k-points) on 4 vCPUs (AMD EPYC), summing to 2.1 min.", "BoltzTraP2, band interpolation and Boltzmann transport (8 atoms, 6 bands, 5,200 irreducible k-points): 3.9 min on 32 vCPUs (AMD EPYC).", "Together these used 3.3 vCPU-hours."]}}